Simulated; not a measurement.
{"formula": "AgCd2GaS4", "space_group": "Pmn2_1", "property": "point defect", "of": {"defect": "Cd on Ga's site"}, "method": {"name": "r²SCAN supercell at one k-point, searched from several starting structures in PBEsol, corrected for its size, and set against HSE06's band edges", "program": "VASP 6.6.1, with our DFT code for the band edges and the permittivity, and pydefect 0.10.1 for the correction", "known_error": "This sort of defect wasn't checked systematically, but donors' levels deeper than 0.1 eV were 0.4 eV from measured ones on average, and anion vacancies' 0.6 eV; formation energies were 0.5 eV off for Schottky and Frenkel pairs, nearly all in halides, and a like calculation of neutral oxygen vacancies was 0.8 eV off."}, "notes": ["Charges from +3 to −1 were calculated, in a supercell of 48 atoms whose images lie 9.6 Å apart. There, at one mean-value k-point, away from Γ, VASP relaxed twelve defect structures with PBEsol, and then, with r²SCAN, the best at each charge that the defect held. A relaxation stops, often at its first step in the second functional, once it is predicted to gain under 4 meV more in the first or 8 meV in the second, and that gain is counted. One that runs out of steps may have up to 50 meV left. The size correction (after Kumagai and Oba) uses a static permittivity of 8.8 to 9.2 by axis.", "The remaining notes are on the crystal's structure and ground state.", "r²SCAN puts Cu's and Ag's filled d levels too high, so such a compound's gap is typically 0.6 to 1.1 eV too narrow, and can close."], "caution": "Some of these results are doubtful; see the notes after them.", "values": {"host_band_gap_eV": 2.22, "stable_charges": [0, -1], "transition_levels": [{"charges": "0/-1", "above_valence_band_eV": 0.68, "below_conduction_band_eV": 1.54}], "formation_energy_with_fermi_level_at_valence_band_top_eV": {"+1": 1.63, "0": 1.11, "-1": 1.79}, "formation_energy_with_fermi_level_in_mid_gap_eV": 0.68, "growth_for_these_energies": {"favours_the_defect": "most", "chemical_potentials_from_elements_at_0_K_eV": {"Cd": -1.58, "Ga": -2.3}, "in_equilibrium_with": ["solid CdS from the Materials Project", "solid AgS₂ (structure by analogy)", "solid Ag₂S from the Materials Project"]}, "opposite_growth": {"chemical_potentials_from_elements_at_0_K_eV": {"Cd": -0.84, "Ga": -0.98}, "in_equilibrium_with": ["elemental Ag", "solid CdGa₂S₄ from the Materials Project"], "adds_to_formation_energy_eV": 0.58}, "unpaired_electrons": {"0": 1, "-1": 0}}, "structure": {"cell": {"a": 8.178, "b": 6.926, "c": 6.631}, "sites": [["Ag", "2a", 0, 0.1596, 0], ["Cd", "4b", 0.2472, 0.3239, 0.496], ["Ga", "2a", 0, 0.8228, 0.4998], ["S", "2a", 0, 0.1338, 0.6146], ["S", "2a", 0, 0.8201, 0.1557], ["S", "4b", 0.2324, 0.6749, 0.6125]], "relaxed_in": "r²SCAN", "starting_structure": "a measured one from the Crystallography Open Database"}, "ground_state": {"method": "r²SCAN", "program": "our DFT code", "energy_above_hull_meV_per_atom": 0, "magnetic_order": "none"}, "notes_on_the_results": {"notes": ["Aligned by the mean electrostatic potential, HSE06's valence-band top lies 0.45 eV below r²SCAN's, and its conduction-band bottom 0.21 eV above r²SCAN's, whose gap is 1.57 eV with the supercell's settings. Unless it is said below, a deep level stays put while those edges move, so its depth changes by that edge's shift.", "At a charge of −1, it has 4 S at 2.52 Å, where Ga had 4 S at 2.28 Å. At a charge of 0, with one unpaired electron and 58% of the atoms' spin on five S and three Ag, it has 4 S at 2.52 Å, where Ga had 4 S at 2.28 Å.", "At a charge of +1 it or the atoms near it can rearrange, but the best such structure that was found misses being stable by 0.52 eV where it comes nearest: it has 4 S at 2.42 to 2.64 Å, where Ga had 4 S at 2.28 Å, and lies 0.7 Å off the site, and 2 S atoms have moved 0.8 to 0.9 Å off their sites.", "The following capture's numbers are only for information, and aren't settled, since its level may in truth be shallow. At a charge of 0 the defect can capture an electron from the conduction-band bottom, which frees 1.54 eV. The atoms then move, by 1.0 amu^½ Å in mass-weighted distance, and give 0.12 eV to phonons, so the emission peaks at 1.42 eV. Of that relaxation, 0.09 eV is the correction for the cell's size, mostly for the ions' polarisation beyond it. The motion and its forces are only those within the cell. They relax too little within the cell for the phonons' energy to be told from noise, but by a classical estimate the band is 0.18 eV wide at half its height at 300 K. As it came, that energy is 29 meV, for a Huang–Rhys factor of 4.1, which is only for information. The two states' parabolas cross 4.2 eV up, which is the classical barrier to capture without light. Any error in HSE06's gap passes into these energies.", "With the Fermi level less than 0.43 eV below the conduction-band bottom its energy is below zero, so it would form until it had pushed the Fermi level back.", "The depth of the level (0/−1) is nearly all the valence-band top's move to HSE06's and the size correction, so it may in truth be shallow. Only the nearest neighbours are listed, so longer bonds may be left out."]}, "run_times": {"this_property": ["Our DFT code, r²SCAN single point (16 atoms, 36 k-points): 11 s on 4 vCPUs (AMD EPYC).", "Our DFT code, HSE06 single point (16 atoms, 36 k-points): 1.9 min on 16 vCPUs (AMD EPYC).", "Our DFT code, r²SCAN single point with band energies (16 atoms, 54 k-points, bands at 4 k-points): 26 s on 4 vCPUs (AMD EPYC).", "Our DFT code, r²SCAN DFPT Γ-point phonons, permittivity and Born charges with their ground state (16 atoms, 48 k-points, 180-point k-mesh for the density and further k-points of its own for the field's response): 3.2 min on 16 vCPUs (AMD EPYC).", "pydefect, finite-size charge corrections, 17 runs: 2 to 4 s each on 4 vCPUs (AMD EPYC), summing to 43 s.", "Its runs, timed or not, include those on the perfect crystal, and any on an element, but not those behind its hull of competing phases."]}}